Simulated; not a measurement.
{"conductor": "Pt2Al3 (space group P-3m1)", "space_group": "P-3m1 (164)", "shape": "a free-standing (10-10) film with both faces ending in Al", "atoms_in_the_bare_cut's_repeat": "Al25Pt16", "nominal_thickness_nm_at_r²SCAN's_lattice": 2.99, "series": ["The (10-10) films of Pt2Al3 (space group P-3m1) with both faces ending in Al", "Conductors' bare films of about 3 nm in thickness"], "about": "The ballistic conductance counts the channels that are open along the current, with the atoms at rest. It's the most that this perfect periodic structure could pass, with ideal contacts, and isn't a resistivity: a real line conducts far less once it's longer than a mean free path, and roughness can scatter its surface's states most.", "method": "Plane-wave PAW DFT in VASP, in r²SCAN, PBEsol, RPBE and PBEsol+SOC, at 450 eV, with the datasets Al and Pt, about 15 Å of vacuum and no dipole correction. The structure is r²SCAN's, and in PBEsol and RPBE it's scaled evenly to that method's own bulk volume, without being relaxed again. PBEsol+SOC adds spin–orbit coupling to PBEsol's converged potential, without further self-consistency. The self-consistent run, which gives the work function, has a Gaussian smearing of 0.06 eV, and k-points that span 60 Å or more. In its fixed potential we took the bands and their slopes at 321 k-points in r²SCAN, on a mesh that is 2 times as fine near the Fermi level. Our own script then continued each level linearly across its cell of that mesh, found the chemical potential at 300 K, and averaged the number of open channels over the electrons' energies. The bulk's values are calculated likewise, along the same direction. The nominal thickness is that of a layer that holds the conductor's atoms at the bulk's mean volume for an atom. The excess energy is at 0 K, over as much of the bulk crystal as its atoms make, with the rest as Al metal. That is a lower bound, as the conductor may form a richer compound before it can stand beside that element. 1 fΩ m² is 10⁻¹⁵ Ω m², and one quantum is 77.5 µS.", "structure_found_by": "It's a flat cut through the crystal. It keeps r²SCAN's bulk lattice along its plane, in the shortest repeat. PBEsol relaxed all its atoms, both as cut and from a shaken start with no symmetry. The shaken one ended no lower, to within 11 meV, so r²SCAN then relaxed the other. Longer repeats and other packings weren't searched, so it needn't be the lowest form, and a real film might reconstruct or break up. r²SCAN's relaxation has 0.1 eV of smearing, and k-points that span 40 Å or more. With those it also tried a start with parallel moments and one with mixed signs. No moment of 0.1 μB stayed that lowers the cell by 3 meV, so the final runs start with no spin.", "tests": "Our sums gave free electrons' exact conductance within 1% in one, two and three dimensions, but they can miscount at a node or a small gap, usually upwards, unless the mesh there is very fine. Several metals' bulk conductances are within about 1% of those that a second code, our DFT code, gave by another method, and CoSi's and CuAl2's within 3%. A finer mesh moved most tested bulks' by at most about 1%. In seven films, of Cu, Ru, Mo, NiAl, MoP, CoSi and NbAs, a cutoff of 600 eV, 5 Å more vacuum, denser k-points or a finer mesh for the bands moved r²SCAN's conductance by at most 1.1%, its excess energy by 0.4% and its work function by 0.03 eV (0.7%). ", "lab_check": "The conductance hasn't been checked against measurements. The work functions missed our check, on 24 clean faces of ten elements, in films of 1.5 nm or more, against Derry, Kern and Worth's recommended values (as arXiv:1902.07811 quotes them). On average r²SCAN's were 0.28 eV (5.9%) off, PBEsol's 0.20 eV (4.2%) and RPBE's 0.41 eV (8.7%), mostly too low, where our mark was 5%. Their changes between faces were 38 to 43% off, against a mark of 35%, though about 89% had the right sign.", "results": {"r²SCAN": {"ballistic_conductance_along": {"[1-210]": {"in_quanta_of_2e2_over_h_per_nm_of_width": 16.2, "per_area_of_the_cross_section_per_fOhm_m2": 0.42, "the_bulk's_per_fOhm_m2": 0.484, "over_the_bulk's": 0.867, "quanta_with_the_chemical_potential_shifted_by_eV": {"-0.2": 18.1, "-0.1": 16.9, "+0.1": 15.6, "+0.2": 15.2}, "conductivity_over_the_bulk's_if_all_states_had_one_lifetime": 0.786}, "[0001]": {"in_quanta_of_2e2_over_h_per_nm_of_width": 9.94, "per_area_of_the_cross_section_per_fOhm_m2": 0.258, "the_bulk's_per_fOhm_m2": 0.32, "over_the_bulk's": 0.805, "quanta_with_the_chemical_potential_shifted_by_eV": {"-0.2": 11.7, "-0.1": 10.7, "+0.1": 9.5, "+0.2": 9.02}, "conductivity_over_the_bulk's_if_all_states_had_one_lifetime": 0.715}}, "density_of_states_at_the_chemical_potential_per_eV_and_atom_of_the_conductor": 0.147, "the_bulk's_density_of_states": 0.167, "work_function_eV": 3.95, "excess_energy_eV_per_atom": 0.091, "excess_energy_per_nominal_surface_J_m2": 1.37}, "PBEsol": {"lengths_scaled_by": 0.9989, "ballistic_conductance_along": {"[1-210]": {"in_quanta_of_2e2_over_h_per_nm_of_width": 16.1, "per_area_of_the_cross_section_per_fOhm_m2": 0.418, "the_bulk's_per_fOhm_m2": 0.485, "over_the_bulk's": 0.862, "quanta_with_the_chemical_potential_shifted_by_eV": {"-0.2": 18.4, "-0.1": 16.8, "+0.1": 15.7, "+0.2": 15.2}, "conductivity_over_the_bulk's_if_all_states_had_one_lifetime": 0.781}, "[0001]": {"in_quanta_of_2e2_over_h_per_nm_of_width": 10.3, "per_area_of_the_cross_section_per_fOhm_m2": 0.266, "the_bulk's_per_fOhm_m2": 0.33, "over_the_bulk's": 0.807, "quanta_with_the_chemical_potential_shifted_by_eV": {"-0.2": 12.0, "-0.1": 10.9, "+0.1": 9.79, "+0.2": 9.31}, "conductivity_over_the_bulk's_if_all_states_had_one_lifetime": 0.728}}, "density_of_states_at_the_chemical_potential_per_eV_and_atom_of_the_conductor": 0.154, "the_bulk's_density_of_states": 0.176, "work_function_eV": 3.92, "excess_energy_eV_per_atom": 0.094, "excess_energy_per_nominal_surface_J_m2": 1.42}, "RPBE": {"lengths_scaled_by": 1.0132, "ballistic_conductance_along": {"[1-210]": {"in_quanta_of_2e2_over_h_per_nm_of_width": 16.0, "per_area_of_the_cross_section_per_fOhm_m2": 0.408, "the_bulk's_per_fOhm_m2": 0.474, "over_the_bulk's": 0.862, "quanta_with_the_chemical_potential_shifted_by_eV": {"-0.2": 18.2, "-0.1": 16.6, "+0.1": 15.5, "+0.2": 15.6}, "conductivity_over_the_bulk's_if_all_states_had_one_lifetime": 0.781}, "[0001]": {"in_quanta_of_2e2_over_h_per_nm_of_width": 10.1, "per_area_of_the_cross_section_per_fOhm_m2": 0.258, "the_bulk's_per_fOhm_m2": 0.323, "over_the_bulk's": 0.798, "quanta_with_the_chemical_potential_shifted_by_eV": {"-0.2": 12.0, "-0.1": 10.8, "+0.1": 9.6, "+0.2": 9.39}, "conductivity_over_the_bulk's_if_all_states_had_one_lifetime": 0.729}}, "density_of_states_at_the_chemical_potential_per_eV_and_atom_of_the_conductor": 0.159, "the_bulk's_density_of_states": 0.181, "work_function_eV": 3.84, "excess_energy_eV_per_atom": 0.078, "excess_energy_per_nominal_surface_J_m2": 1.14}, "PBEsol+SOC": {"lengths_scaled_by": 0.9989, "ballistic_conductance_along": {"[1-210]": {"in_quanta_of_2e2_over_h_per_nm_of_width": 16.0, "per_area_of_the_cross_section_per_fOhm_m2": 0.416, "the_bulk's_per_fOhm_m2": 0.478, "over_the_bulk's": 0.87, "quanta_with_the_chemical_potential_shifted_by_eV": {"-0.2": 18.2, "-0.1": 16.7, "+0.1": 15.5, "+0.2": 14.6}, "conductivity_over_the_bulk's_if_all_states_had_one_lifetime": 0.771}, "[0001]": {"in_quanta_of_2e2_over_h_per_nm_of_width": 9.58, "per_area_of_the_cross_section_per_fOhm_m2": 0.249, "the_bulk's_per_fOhm_m2": 0.304, "over_the_bulk's": 0.817, "quanta_with_the_chemical_potential_shifted_by_eV": {"-0.2": 11.8, "-0.1": 10.7, "+0.1": 8.98, "+0.2": 8.49}, "conductivity_over_the_bulk's_if_all_states_had_one_lifetime": 0.725}}, "density_of_states_at_the_chemical_potential_per_eV_and_atom_of_the_conductor": 0.164, "the_bulk's_density_of_states": 0.178}}, "agreement_on_the_conductance_per_area": {"[1-210]": {"range_across_methods_as_percent_of_their_mean": 3, "it_is": "below the bulk's in every method"}, "[0001]": {"range_across_methods_as_percent_of_their_mean": 7, "it_is": "below the bulk's in every method"}}, "inside_the_film": {"about": "In r²SCAN. The shares of the conductance along [1-210] weigh each state by its projections on the atoms' spheres, which favour d orbitals.", "layers": 25, "spacings_of_the_top_layers_in_the_bulk_and_here_A": [[1.215, 1.197], [1.215, 1.208], [1.215, 1.161]], "percent_of_the_conductance_by_layer_from_the_top": [["Al", 1.1], ["AlPt", 4.2], ["AlPt", 4.8], ["Al", 0.7], ["AlPt", 5.9], ["AlPt", 6.4], ["Al", 0.9], ["AlPt", 6.2], ["AlPt", 6.0], ["Al", 0.9], ["AlPt", 6.2], ["AlPt", 6.3], ["Al", 0.9], ["AlPt", 6.3], ["AlPt", 6.2], ["Al", 0.9], ["AlPt", 6.0], ["AlPt", 6.2], ["Al", 0.9], ["AlPt", 6.4], ["AlPt", 5.9], ["Al", 0.7], ["AlPt", 4.8], ["AlPt", 4.2], ["Al", 1.1]], "surface_states": {"about": "States with over three quarters of their weight within 5 Å of the outermost atoms. We haven't tested which of them are topological.", "percent_of_the_conductance": 0, "percent_of_the_atoms_that_lie_there": 39}}, "structure_in_r²SCAN": {"repeat_A": [[4.2083, 0.0, 0.0], [0.0, 5.1892, 0.0]], "currents'_directions": {"[1-210]": [1.0, 0.0, 0.0], "[0001]": [0.0, 1.0, 0.0]}, "atoms_A": [["Al", 0.0, 0.391, 7.575], ["Pt", 2.104, 0.776, 8.679], ["Al", 2.104, 3.273, 8.864], ["Pt", 0.0, 4.268, 9.936], ["Al", 0.0, 1.784, 10.024], ["Al", 2.104, -0.008, 11.141], ["Pt", 0.0, 0.848, 12.398], ["Al", 0.0, 3.351, 12.381], ["Pt", 2.104, 4.315, 13.582], ["Al", 2.104, 1.823, 13.6], ["Al", 0.0, -0.02, 14.821], ["Pt", 2.104, 0.859, 16.022], ["Al", 2.104, 3.354, 16.027], ["Pt", 0.0, 4.321, 17.242], ["Al", 0.0, 1.827, 17.24], ["Al", 2.104, -0.002, 18.456], ["Pt", 0.0, 0.86, 19.67], ["Al", 0.0, 3.354, 19.671], ["Pt", 2.104, 4.323, 20.886], ["Al", 2.104, 1.83, 20.886], ["Al", 0.0, 0.0, 22.1], ["Pt", 2.104, 0.867, 23.314], ["Al", 2.104, 3.359, 23.314], ["Pt", 0.0, 4.33, 24.53], ["Al", 0.0, 1.835, 24.529], ["Al", 2.104, 0.002, 25.744], ["Pt", 0.0, 0.868, 26.958], ["Al", 0.0, 3.362, 26.96], ["Pt", 2.104, 4.33, 28.178], ["Al", 2.104, 1.835, 28.173], ["Al", 0.0, 0.02, 29.379], ["Pt", 2.104, 0.874, 30.618], ["Al", 2.104, 3.367, 30.6], ["Pt", 0.0, 4.341, 31.802], ["Al", 0.0, 1.838, 31.819], ["Al", 2.104, 0.008, 33.059], ["Pt", 0.0, 0.921, 34.264], ["Al", 0.0, 3.405, 34.176], ["Pt", 2.104, 4.413, 35.521], ["Al", 2.104, 1.916, 35.336], ["Al", 0.0, -0.391, 36.625]]}, "run_times": ["r²SCAN relaxation of a bulk crystal, in VASP, 4 runs (1 to 5 atoms): 12 to 203 s each on 16 vCPUs (AMD EPYC, Intel Xeon).", "r²SCAN bands of a bulk crystal, in VASP (5 atoms): 246 s on 32 vCPUs (AMD EPYC).", "PBEsol relaxation of a bulk crystal, in VASP, 4 runs (1 to 5 atoms): 6 to 69 s each on 16 vCPUs (AMD EPYC).", "PBEsol bands of a bulk crystal, in VASP (5 atoms): 150 s on 32 vCPUs (Intel Xeon).", "RPBE relaxation of a bulk crystal, in VASP, 4 runs (1 to 5 atoms): 6 to 86 s each on 16 vCPUs (AMD EPYC).", "RPBE bands of a bulk crystal, in VASP (5 atoms): 104 s on 32 vCPUs (AMD EPYC).", "PBEsol bands with spin–orbit coupling of a bulk crystal, in VASP (5 atoms): 819 s on 32 vCPUs (AMD EPYC).", "PBEsol relaxation of a film, in VASP, 2 runs (41 atoms): 1,268 to 2,330 s each on 32 vCPUs (AMD EPYC).", "r²SCAN relaxation of a film, in VASP (41 atoms): 2,193 s on 32 vCPUs (Intel Xeon).", "r²SCAN single point of a film, in VASP, 2 runs (41 atoms): 3,418 to 3,803 s each on 32 vCPUs (AMD EPYC).", "r²SCAN bands of a film, in VASP (41 atoms): 14,565 s on 32 vCPUs (AMD EPYC).", "r²SCAN single point of a bulk crystal, in VASP, 2 runs (1 to 5 atoms): 20 to 720 s each on 16 vCPUs (AMD EPYC).", "PBEsol bands of a film, in VASP (41 atoms): 5,731 s on 32 vCPUs (AMD EPYC).", "PBEsol single point of a bulk crystal, in VASP, 2 runs (1 to 5 atoms): 5 to 121 s each on 16 vCPUs (AMD EPYC).", "RPBE bands of a film, in VASP (41 atoms): 3,555 s on 32 vCPUs (AMD EPYC).", "RPBE single point of a bulk crystal, in VASP, 2 runs (1 to 5 atoms): 37 to 217 s each on 16 vCPUs (AMD EPYC).", "PBEsol bands with spin–orbit coupling of a film, in VASP (41 atoms): 11,250 s on 32 vCPUs (AMD EPYC)."]}